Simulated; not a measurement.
{"formula": "Li4TiSe4", "space_group": "I-42m", "property": "band gap", "method": {"name": "HSE06, without phonons or spin–orbit coupling, but for the values that name the coupling", "program": "dft", "known_error": "In our tests on 150 semiconductors to which it gave 1 to 4 eV, HSE06 missed the measured gap by 0.3 eV on average, and was up to about 1 eV too narrow in ionic ones."}, "notes": ["HSE06's band edges were sought on its k-mesh, at points where the ground state's bands lie at or near their edges, and where its own levels pointed to a narrower gap. So a place that symmetry doesn't fix is usually taken from those bands, and is only rough.", "In our tests on 16 gaps under 4 eV, HSE06 with the coupling was 0.2 eV narrower than measured on average, and it can be 1 eV narrower in an ionic crystal.", "Coordinates of k are in the reciprocal axes of the conventional cell."], "structure": {"cell": {"a": 6.129, "c": 11.284}, "sites": [["Li", "4c", 0, 0.5, 0], ["Li", "4e", 0, 0, 0.2793], ["Ti", "2a", 0, 0, 0], ["Se", "8i", 0.2232, 0.2232, 0.1222]], "relaxed_in": "r²SCAN", "starting_structure": "a calculated one, made by putting other elements into a structure from the Materials Project or the Crystallography Open Database and relaxing it with the learned potential PET-OMat"}, "values": {"band_gap_eV": 2.96, "gap_type": "indirect", "valence_top_at": "zone-boundary point k = (0.5, 0.5, 0)", "conduction_bottom_at": "zone-boundary point k = (0, 0, 1)", "least_direct_gap_eV": 3.4, "least_direct_gap_at": "near k = (0.47, 0.47, 0)", "band_gap_with_spin_orbit_eV": 2.89}, "ground_state": {"method": "r²SCAN", "program": "dft", "energy_above_hull_meV_per_atom": 20, "band_gap_eV": 2.33, "magnetic_order": "none"}, "notes_on_the_results": {"notes": ["The gap with spin–orbit coupling is HSE06's, less the 0.07 eV that the coupling takes from the gap in r²SCAN on this structure."]}, "run_times": {"this_property": ["HSE06 single point with band energies (9 atoms, 75 k-points, bands at 8 k-points): 33 s on 16 vCPUs (Intel Xeon).", "r²SCAN+SOC single point with band energies (9 atoms, 75 k-points, with a search for the band edges over many further k-points): 31 s on 16 vCPUs (Intel Xeon).", "Together these used 17 vCPU-minutes.", "Of these, the runs added for a study of the band edges with spin–orbit coupling (methods run: r²SCAN+SOC) used 8.3 vCPU-minutes.", "A calculation may also rest on runs that weren't added for it."]}}